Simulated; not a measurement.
{"title": "Cl₂ breaking the last Si–N back bond of (*N)SiF₃, on β-Si₃N₄(0001) with 6.0 NH₂ and 6.0 NH per nm² (after 2 HF)", "sort": "cleavage of the last back bond", "process": "chemical etching, by neutral molecules or atoms in a vacuum, with no ions, light or solvent", "equation": "(*N)SiF₃ + Cl₂(g) → *NCl + SiClF₃(g)", "notation": "A star marks an atom that is bound to the rest of the solid, a dot a dangling bond, and (g) one molecule or atom in the gas.", "surface": "β-Si₃N₄(0001) with 6.0 NH₂ and 6.0 NH per nm². On the reacting Si atom, F took the place of NH₂. The surface had already been through (*N)₂(*NH)SiF + HF(g) → (*N)₂SiF₂···*NH₂. Then came (*N)₂SiF₂ + HF(g) → (*N)SiF₃ + *NH. Each earlier step gave the lowest such product that a search found, whatever its barrier. In the form from which the energies count, the reacting atom also has a dative bond (Si85–N148), which the step's equation leaves out.", "molecules": ["Cl₂, chlorine"], "series": [{"series": "A molecule breaks one of a surface atom's bonds (the proton's relay: none; the surface: β-Si₃N₄(0001) with 6.0 NH₂ and 6.0 NH per nm²; the site: 1; the bond: to *N (a back bond); the atom's end groups: F₃; the atom's bonds to the solid: 1; the earlier steps: 2 × HF)", "what_changes": "the etchant", "here": "Cl₂"}, {"series": "A molecule breaks one of a surface atom's bonds (the etchant: Cl₂; the proton's relay: none; the atom's end groups: F₃; the atom's bonds to the solid: 1; the earlier steps: 2 × HF; the kind of bond: one to the solid)", "what_changes": "the surface and its site", "here": "β-Si₃N₄(0001) with 6.0 NH₂ and 6.0 NH per nm²; site 1; (*N)SiF₃; bond to *N (a back bond)"}, {"series": "A molecule breaks one of a surface atom's bonds (the etchant: Cl₂; the proton's relay: none; the surface: β-Si₃N₄(0001) with 6.0 NH₂ and 6.0 NH per nm²; the site: 1; the atom's end groups at first: F; the kind of bond: one to the solid; the earlier steps' gas: HF)", "what_changes": "the number of earlier steps on that atom", "here": "2, (*N)SiF₃, bond to *N (a back bond)"}], "method": {"slab": "The slab was cut from the bulk crystal, with five atomic planes. Its lowest layers are held at the bulk's places, and their cut bonds are capped with H. Its top was annealed with the learned potential PET-MAD-S 1.6, and r²SCAN+rVV10 then chose among several forms. For this record DFT relaxed all but the 60 held atoms of the slab's 161 (Si₄₅N₆₈H₄₅F₃), in a periodic cell of 13.16 by 13.16 Å at 120° (1.50 nm²) that is 25 Å high. The cell's sides and the held atoms' places were set beforehand, with our DFT code, another plane-wave PAW code.", "dft": "Plane-wave PAW DFT in VASP 6.6.1, with a cutoff of 500 eV, the Γ point alone, Gaussian smearing of 0.01 eV and a dipole correction. Each gas is one molecule in a box, at the same cutoff. The PAW datasets are VASP's Cl_h, F_GW_new, H_GW, N_GW_new and Si, whose projectors are applied in real space on slabs. Structures were converged on r²SCAN+rVV10's own forces, to 0.03 eV/Å unless a doubt says otherwise, by our optimiser, in which a learned potential only chooses the next point. Each energy is then a single point from a fresh start, with its total moment held at a whole number. Where a closed shell on a slab had orbitals that polarise easily, or a narrow gap, a start with opposed moments was tried too, and a triplet if that won, if the gap was narrow or, in r²SCAN+rVV10, if one atom had filled and empty levels close together. A molecule with a small gap was tried at other total moments. Other methods began from r²SCAN+rVV10's moments, and on a slab kept an open shell's total. The lowest state is given, and that search can miss a lower one. The values in HSE06-D3(BJ), rev-vdW-DF2 and RPBE are such single points on r²SCAN+rVV10's structures, and not those methods' own minima or saddles. RPBE has no dispersion term, so can put a state that dispersion binds, as it does a large adsorbed molecule, far too high. Short launches in RPBE start each run, seed its spins, and print the charges of r²SCAN+rVV10's orbitals, which they then hold still. Their energies and forces, of which VASP can warn, aren't used. HSE06's exact exchange is on VASP's coarser grid (PRECFOCK = Fast), which by an estimate puts about 1% of such cases off by 0.02 to 0.05 eV, or over 10% of a small value.", "search": "Paths were searched with the potential PET-MAD (PET-MAD-S 1.6, learned from r²SCAN without spin), with D3(BJ) added. From 1 choice of reacting atoms it relaxed 128 poses with the bonds half made, tried to climb from 14 of them to saddles, and drove the bonds from 42 other starts, and found 0 paths. 2 of the lowest paths were then tried in DFT. The record gives one that runs downhill from the gas if there is one, and otherwise the lowest, preferring those without side reactions. Each saddle has a negative curvature in DFT, and was followed down on both sides. A lower path, or another reaction altogether, may exist. Any barrier between the gas and the path's start wasn't searched for in DFT. Beside those counts, a second search from 26 new starts, with another learned potential, offered DFT two further paths. The path that is given came from it. Paths that begin after some other reaction were refused. That was so for 8 of the first search's tries, so another reaction may come first. The lowest product was also sought by a second search, from new starts.", "clusters": "A value “on a cluster” is the slab's in HSE06-D3(BJ), plus the named method's less HSE06-D3(BJ)'s on H13Cl2F3N4Si5, which is cut from each structure around the reacting atoms, with H on its 10 cut bonds. A gas is its own cluster. Those runs are PySCF's, all-electron and scalar-relativistic (X2C), with density fitting and no counterpoise correction. The functionals are in x2c-TZVPPall with added diffuse functions, and the VV10 and rVV10 terms are evaluated on densities that were converged without them. Whatever the cluster leaves out, such as most of a molecule's binding by dispersion, stays the hybrid's. As a test of the cut, the change from r²SCAN+rVV10 to HSE06-D3(BJ) in the barrier differs by 0.01 eV between cluster and slab, or 1% of that value. In six steps of deposition, ωB97M-V's values on a cluster lay a mean 0.07 eV (6%) from its values on the whole slab in our DFT code, mostly binding more, and 0.19 eV (25%) for one adsorption.", "zero_point_terms": "They are harmonic, from the vibrations of 9 atoms at and around the reacting bonds, with all the others held. DFT's are from central differences of 0.03 Å, which soften the turning of an X–H, so that a free H₂'s or HF's reads up to about 200i cm⁻¹. "}, "known_errors": ["Where 17 saddles from the same search were set against experiments, mostly for small molecules on silicon and metals, r²SCAN+rVV10's energy from the gas was off by 0.38 eV on average (70% of their mean size), and too low in 16. Against seven measured activation energies of eliminations from silanes, halodisilanes and germanes in the gas, r²SCAN+rVV10 with zero-point terms was off by 0.18 eV on average (8%), and missed our mark on the changes between like reactions (0.28 eV off, or about 100% of their mean size). On those molecules ωB97M-V (7%) and CCSD(T) (5%) met our marks. The highest step of one atom's removal didn't predict the measured activation energies of eight whole etches of Si and SiO₂, and missed our mark. Three of those, all by halogens or their atoms, had a stage for which no path to a stable product was found, and the other five were off by 0.8 eV on average (about 80%). These checks, and any counts of repeated searches, are from calculations in our DFT code, another code. The quickest 26 of 28 steps that were searched afresh in both codes had the same sort of outcome, though in one a search found only a part of the path. Their r²SCAN+rVV10 barriers and other energies differed by a mean 0.018 eV (under 2%), and by at most 0.05 eV but for two reaction energies (0.13 and 0.28 eV), whose searches probably found different products. The other 2 weren't compared.", "In a random 44 steps with a whole barrier, a harder search from another seed moved that by a mean 0.04 eV (3%), and lowered no highest saddle by over 0.05 eV, but in two it found only a barrier 0.3 or 0.5 eV (5 or 48%) higher. Of eight with a partial or stray path, it lowered one by 1.05 eV (75% of those barriers' mean). Of 11 with no barrier, it gave a saddle in one. ", "Energies are electronic ones, extrapolated to no smearing, with no zero-point, thermal or entropy terms and no spin–orbit coupling. They hold for this slab and coverage, and the slab's size wasn't varied for this case.", "A surface that earlier steps prepared may not be in its lowest form. "], "doubts": ["In this step both of the molecule's halves form new bonds. A step in which one atom is taken and the rest escapes as a radical wasn't searched, and may be easier.", "The crystal's own narrow channels run straight through the slab, to its held back.", "Some of these results are doubtful; see the notes after them."], "reacting_bonds": {"mechanism_searched": "The reacting Si atom gains Cl, and the N atom from which it parts gains Cl.", "site_and_mechanism": "directly", "bonds_to_form": ["Si85–Cl162", "N94–Cl163"], "bonds_to_break": ["Cl162–Cl163", "Si85–N94"]}, "outcome": "Two saddles were found on the path.", "values": [{"quantity": "barrier", "definition": "The energy of saddle 1 less that of the path's start. It's the path's largest rise from a minimum to a later saddle.", "eV": {"r²SCAN+rVV10": 1.19, "HSE06-D3(BJ)": 1.41, "rev-vdW-DF2": 1.07, "RPBE": 1.44, "ωB97M-V on a cluster": 1.75}, "agreement": "The slab's 3 methods with dispersion span 0.34 eV, or 29% of r²SCAN+rVV10's value.", "zero_point_term_to_add_eV": {"r²SCAN+rVV10": -0.02}}, {"quantity": "saddle's energy from the gas", "definition": "The energy of saddle 1 less that of the reactants apart. It's negative where the saddle lies below the gas's level.", "eV": {"r²SCAN+rVV10": 0.8, "HSE06-D3(BJ)": 1.02, "rev-vdW-DF2": 0.7, "RPBE": 1.48, "ωB97M-V on a cluster": 1.38}, "agreement": "The slab's 3 methods with dispersion agree on the sign, and span 0.32 eV, or 40% of r²SCAN+rVV10's value. RPBE, without dispersion, has the same sign as r²SCAN+rVV10.", "zero_point_term_to_add_eV": {"r²SCAN+rVV10": 0.0}}, {"quantity": "reverse barrier", "definition": "The energy of saddle 1 less that of the path's end. It's the largest such rise on the way back from the path's end.", "eV": {"r²SCAN+rVV10": 1.44, "HSE06-D3(BJ)": 1.59, "rev-vdW-DF2": 1.24, "RPBE": 1.29, "ωB97M-V on a cluster": 1.88}, "agreement": "The slab's 3 methods with dispersion span 0.35 eV, or 24% of r²SCAN+rVV10's value.", "zero_point_term_to_add_eV": {"r²SCAN+rVV10": -0.02}}, {"quantity": "largest rise", "definition": "Each method's own largest rise from one state to a later one, between the reactants and the products, among the states that it calculated. In r²SCAN+rVV10 it's from the path's start to saddle 1.", "eV": {"r²SCAN+rVV10": 1.19, "HSE06-D3(BJ)": 1.41, "rev-vdW-DF2": 1.07, "RPBE": 1.48, "ωB97M-V on a cluster": 1.75}, "agreement": "The slab's 3 methods with dispersion span 0.34 eV, or 29% of r²SCAN+rVV10's value.", "zero_point_term_to_add_eV": {"r²SCAN+rVV10": -0.02}}, {"quantity": "adsorption energy", "definition": "The energy of the path's start less that of the reactants apart. It's negative where the gas binds, before it reacts. Only places near the reacting sites were searched.", "eV": {"r²SCAN+rVV10": -0.39, "HSE06-D3(BJ)": -0.38, "rev-vdW-DF2": -0.37, "RPBE": 0.04, "ωB97M-V on a cluster": -0.37}, "agreement": "The slab's 3 methods with dispersion agree on the sign, and span 0.02 eV, or 5% of r²SCAN+rVV10's value. RPBE, without dispersion, has the opposite sign to r²SCAN+rVV10.", "zero_point_term_to_add_eV": {"r²SCAN+rVV10": 0.02}}, {"quantity": "reaction energy", "definition": "The energy of the products apart less that of the reactants apart. It's negative where the step releases energy. The surface after was relaxed from this path's end, and may not be in its lowest form.", "eV": {"r²SCAN+rVV10": 0.01, "HSE06-D3(BJ)": 0.09, "rev-vdW-DF2": 0.02, "RPBE": -0.19, "ωB97M-V on a cluster": 0.08}, "agreement": "The slab's 3 methods with dispersion agree on the sign, and span 0.08 eV.", "zero_point_term_to_add_eV": {"r²SCAN+rVV10": 0.0}}, {"quantity": "reaction energy before anything leaves", "definition": "The energy of the path's end less that of the reactants apart.", "eV": {"r²SCAN+rVV10": -0.64, "HSE06-D3(BJ)": -0.56, "rev-vdW-DF2": -0.53, "RPBE": 0.19, "ωB97M-V on a cluster": -0.51}, "agreement": "The slab's 3 methods with dispersion agree on the sign, and span 0.11 eV, or 17% of r²SCAN+rVV10's value. RPBE, without dispersion, has the opposite sign to r²SCAN+rVV10.", "zero_point_term_to_add_eV": {"r²SCAN+rVV10": 0.02}}, {"quantity": "desorption energy of what leaves", "definition": "The energy of the products apart less that of the path's end. It includes the surface's relaxation afterwards, and no barrier to it was searched for.", "eV": {"r²SCAN+rVV10": 0.65, "HSE06-D3(BJ)": 0.66, "rev-vdW-DF2": 0.56, "RPBE": -0.39, "ωB97M-V on a cluster": 0.58}, "agreement": "The slab's 3 methods with dispersion agree on the sign, and span 0.10 eV, or 15% of r²SCAN+rVV10's value. RPBE, without dispersion, has the opposite sign to r²SCAN+rVV10.", "zero_point_term_to_add_eV": {"r²SCAN+rVV10": -0.02}}], "rate_constants": {"about": "log₁₀ of rates in s⁻¹ over one saddle at one site, by harmonic transition-state theory. Each takes its method's energies, and r²SCAN+rVV10's quantum vibrations of the atoms that the zero-point terms cover, with those under 50 cm⁻¹ raised to that. The spread is that of the methods with dispersion. It isn't the whole error, since tunnelling, other paths, anharmonic motion and the other atoms' entropy are left out. None is given where a barrier is too low for the theory, or from a molecule that the method binds by under 3kT. They haven't been checked against measurements, and aren't rates of growth or etching.", "tables": [{"of": "From the gas over saddle 1. It's for a free site and an ideal gas at 1 Torr, and holds while adsorbed molecules mostly desorb again. None is given where they would mostly fill the site.", "rates": [{"celsius": 25, "log10_per_second": {"r²SCAN+rVV10": -12.0, "HSE06-D3(BJ)": -15.8, "rev-vdW-DF2": -10.4, "RPBE": -23.5, "ωB97M-V on a cluster": -21.8}, "spread_in_decades": 11.4}, {"celsius": 250, "log10_per_second": {"r²SCAN+rVV10": -5.9, "HSE06-D3(BJ)": -8.1, "rev-vdW-DF2": -5.0, "RPBE": -12.5, "ωB97M-V on a cluster": -11.5}, "spread_in_decades": 6.5}, {"celsius": 600, "log10_per_second": {"r²SCAN+rVV10": -2.6, "HSE06-D3(BJ)": -3.9, "rev-vdW-DF2": -2.0, "RPBE": -6.5, "ωB97M-V on a cluster": -5.9}, "spread_in_decades": 3.9}]}, {"of": "From the path's start over saddle 1. The molecule can desorb instead, so this doesn't rank gases by how readily they react.", "rates": [{"celsius": 25, "log10_per_second": {"r²SCAN+rVV10": -8.2, "HSE06-D3(BJ)": -11.8, "rev-vdW-DF2": -6.2, "RPBE": null, "ωB97M-V on a cluster": -17.6}, "spread_in_decades": 11.4}, {"celsius": 250, "log10_per_second": {"r²SCAN+rVV10": 0.4, "HSE06-D3(BJ)": -1.7, "rev-vdW-DF2": 1.5, "RPBE": null, "ωB97M-V on a cluster": -5.0}, "spread_in_decades": 6.5}, {"celsius": 600, "log10_per_second": {"r²SCAN+rVV10": 4.9, "HSE06-D3(BJ)": 3.7, "rev-vdW-DF2": 5.6, "RPBE": null, "ωB97M-V on a cluster": 1.7}, "spread_in_decades": 3.9}]}, {"of": "Backwards from the path's end over saddle 1. The molecule can desorb instead, so this doesn't rank gases by how readily they react.", "rates": [{"celsius": 25, "log10_per_second": {"r²SCAN+rVV10": -11.8, "HSE06-D3(BJ)": -14.3, "rev-vdW-DF2": -8.4, "RPBE": null, "ωB97M-V on a cluster": -19.3}, "spread_in_decades": 10.9}, {"celsius": 250, "log10_per_second": {"r²SCAN+rVV10": -1.4, "HSE06-D3(BJ)": -2.8, "rev-vdW-DF2": 0.6, "RPBE": null, "ωB97M-V on a cluster": -5.7}, "spread_in_decades": 6.3}, {"celsius": 600, "log10_per_second": {"r²SCAN+rVV10": 4.2, "HSE06-D3(BJ)": 3.3, "rev-vdW-DF2": 5.3, "RPBE": null, "ωB97M-V on a cluster": 1.6}, "spread_in_decades": 3.7}]}]}, "notes": ["The search met a form of the surface 0.13 eV below the one that it began from, and energies count from the lower. A state that doesn't share that form may be too high by about as much.", "A separate search over sites and conformers found no product of this equation alone that lies more than 0.05 eV below this path's."], "states": {"about": "All of these are r²SCAN+rVV10's, unless a key names another method. An atom's number is its place in the cell, and a bonded neighbour is any atom within about 1.3 times the sum of the covalent radii, which at a saddle can be a mere contact. Energies count from the surface before the step, with any arriving gas far away. An imaginary wavenumber is from DFT's curvature along a direction that the optimiser's model gave, so its size is roughly a lower limit. A slab's gap and edges are those of the whole thin slab at its k-points, surface states and underside included, so they aren't the material's own. Where a molecule has no bound empty level, its LUMO is a state of its box. The dipole is the whole cell's, and is positive where its positive end is on top. Bader's charges are from VASP's smooth valence density, in basins that critic2 found, and in tests lay up to 0.23 e from those of our DFT code (about 6% of Si's, and 10% of H's). ", "in_order": [{"state": "the surface before the step", "is": "a minimum", "lengths_Å": {"Si85–N94": 1.74}, "bonded_neighbours_Å": {"Si85": "F157 1.61, F160 1.62, F158 1.64, N94 1.74, N148 2.06", "N94": "Si91 1.72, Si85 1.74, Si88 1.74"}, "bader_charges_e": {"Si85": 3.23, "N94": -2.29}, "gap_eV": {"r²SCAN+rVV10": 4.06, "HSE06-D3(BJ)": 4.61}, "band_edges_from_the_vacuum_eV": {"r²SCAN+rVV10": {"highest_filled": -4.98, "lowest_empty": -0.92}, "HSE06-D3(BJ)": {"highest_filled": -5.58, "lowest_empty": -0.98}}, "dipole_e_Å": 0.16}, {"state": "the arriving gas", "is": "a molecule of Cl₂", "lengths_Å": {"Cl162–Cl163": 1.99}, "bonded_neighbours_Å": {"Cl162": "Cl163 1.99", "Cl163": "Cl162 1.99"}, "bader_charges_e": {"Cl162": 0.0, "Cl163": 0.0}, "homo_lumo_gap_eV": {"r²SCAN+rVV10": 3.5, "HSE06-D3(BJ)": 4.8}}, {"state": "the path's start", "is": "a minimum", "energy_eV": -0.39, "lengths_Å": {"Si85–Cl162": 5.8, "N94–Cl163": 4.88, "Cl162–Cl163": 2.0, "Si85–N94": 1.73}, "bonded_neighbours_Å": {"Si85": "F157 1.61, F160 1.61, F158 1.67, N94 1.73, N148 2.03", "N94": "Si91 1.72, Si85 1.73, Si88 1.74", "Cl162": "Cl163 2.00", "Cl163": "Cl162 2.00"}, "bader_charges_e": {"Si85": 3.23, "N94": -2.29, "Cl162": -0.07, "Cl163": 0.06, "sum over the atoms from the gas": -0.02}, "gap_eV": {"r²SCAN+rVV10": 1.29, "HSE06-D3(BJ)": 2.48}, "dipole_e_Å": 0.1}, {"state": "saddle 1", "is": "a saddle", "energy_eV": 0.8, "lengths_Å": {"Si85–Cl162": 4.19, "N94–Cl163": 1.91, "Cl162–Cl163": 2.5, "Si85–N94": 2.51}, "angles_deg": {"Cl163–Cl162–Si85": 33, "N94–Si85–Cl162": 78, "Cl162–Cl163–N94": 172, "Si85–N94–Cl163": 67}, "bonded_neighbours_Å": {"Si85": "F157 1.58, F158 1.60, F160 1.61, N148 1.85, Cl163 2.49", "N94": "Si91 1.73, Si88 1.77, Cl163 1.91", "Cl162": "Cl163 2.50", "Cl163": "N94 1.91, Si85 2.49, Cl162 2.50"}, "bader_charges_e": {"Si85": 3.19, "N94": -1.71, "Cl162": -0.58, "Cl163": -0.07}, "gap_eV": {"r²SCAN+rVV10": 2.74, "HSE06-D3(BJ)": 3.75}, "dipole_e_Å": -0.49}, {"state": "intermediate 1", "is": "a minimum", "energy_eV": -0.42, "lengths_Å": {"Si85–Cl162": 5.43, "N94–Cl163": 1.77, "Cl162–Cl163": 2.93, "Si85–N94": 3.67}, "bonded_neighbours_Å": {"Si85": "F157 1.57, F158 1.58, F160 1.58, N148 1.69", "N94": "Si91 1.72, Si88 1.74, Cl163 1.77", "Cl162": "none", "Cl163": "N94 1.77"}, "bader_charges_e": {"Si85": 3.24, "N94": -1.64, "Cl162": -0.77, "Cl163": 0.0}, "gap_eV": {"r²SCAN+rVV10": 3.66, "HSE06-D3(BJ)": 4.69}, "dipole_e_Å": -0.62, "other_bonds_since_the_reactants": "N102–H151 formed, and N148–H151 parted"}, {"state": "saddle 2", "is": "a saddle", "energy_eV": 0.38, "lengths_Å": {"Si85–Cl162": 3.76, "N94–Cl163": 1.77, "Cl162–Cl163": 2.85, "Si85–N94": 3.8}, "angles_deg": {"Cl163–Cl162–Si85": 63, "N94–Si85–Cl162": 71, "Cl162–Cl163–N94": 144, "Si85–N94–Cl163": 68}, "bonded_neighbours_Å": {"Si85": "F157 1.55, F158 1.56, F160 1.57, N148 1.75", "N94": "Si91 1.71, Si88 1.74, Cl163 1.77", "Cl162": "none", "Cl163": "N94 1.77"}, "bader_charges_e": {"Si85": 3.25, "N94": -1.66, "Cl162": -0.77, "Cl163": 0.0}, "gap_eV": {"r²SCAN+rVV10": 3.31, "HSE06-D3(BJ)": 4.31}, "dipole_e_Å": -0.64}, {"state": "the path's end", "is": "a minimum", "energy_eV": -0.64, "lengths_Å": {"Si85–Cl162": 2.24, "N94–Cl163": 1.74, "Cl162–Cl163": 4.87, "Si85–N94": 3.85}, "bonded_neighbours_Å": {"Si85": "F158 1.59, F157 1.60, F160 1.66, N148 1.84, Cl162 2.24", "N94": "Si91 1.73, Si88 1.77, Cl163 1.74", "Cl162": "Si85 2.24", "Cl163": "N94 1.74"}, "bader_charges_e": {"Si85": 3.21, "N94": -1.57, "Cl162": -0.78, "Cl163": -0.01}, "gap_eV": {"r²SCAN+rVV10": 3.27, "HSE06-D3(BJ)": 4.41}, "dipole_e_Å": -0.44}, {"state": "the surface after the step", "is": "a minimum", "lengths_Å": {"N94–Cl163": 1.75}, "bonded_neighbours_Å": {"N94": "Cl163 1.75, Si91 1.76, Si88 1.76", "Cl163": "N94 1.75"}, "bader_charges_e": {"N94": -1.54, "Cl163": -0.07}, "gap_eV": {"r²SCAN+rVV10": 3.0, "HSE06-D3(BJ)": 4.07}, "band_edges_from_the_vacuum_eV": {"r²SCAN+rVV10": {"highest_filled": -4.38, "lowest_empty": -1.38}, "HSE06-D3(BJ)": {"highest_filled": -4.99, "lowest_empty": -0.92}}, "dipole_e_Å": 0.65}, {"state": "the leaving gas", "is": "a molecule of SiClF₃", "lengths_Å": {"Si85–Cl162": 2.0}, "bonded_neighbours_Å": {"Si85": "F157 1.57, F158 1.57, F160 1.57, Cl162 2.00", "Cl162": "Si85 2.00"}, "bader_charges_e": {"Si85": 3.22, "Cl162": -0.74}, "homo_lumo_gap_eV": {"r²SCAN+rVV10": 8.68, "HSE06-D3(BJ)": 9.21}}]}, "structures": {"about": "Positions in Å of the reacting groups and the atoms that hold them, with the vacuum along +z. The minima and saddles are r²SCAN+rVV10's. The slab is periodic in its plane, so two bonded atoms may be printed a cell apart.", "the path's start": "Si85 1.70 3.57 15.06; Si88 3.98 4.02 13.10; Si91 1.18 5.15 12.96; N94 2.28 3.92 13.46; N148 0.29 4.92 14.50; F157 0.51 2.61 15.58; F158 2.87 2.43 15.40; F160 2.14 4.57 16.24; Cl162 2.42 -1.73 17.30; Cl163 2.57 0.08 16.46", "saddle 1": "Si85 1.37 4.77 15.85; Si88 4.11 4.06 13.14; Si91 1.19 5.13 12.97; N94 2.41 4.12 13.65; N148 0.17 4.95 14.46; F157 0.37 4.23 16.95; F158 2.80 4.48 16.50; F160 1.47 6.38 15.96; Cl162 1.00 0.60 15.89; Cl163 1.92 2.61 14.73", "saddle 2": "Si85 0.33 5.62 16.03; Si88 4.06 4.05 13.07; Si91 1.20 5.10 12.96; N94 2.34 3.88 13.31; N148 0.03 5.08 14.39; F157 -0.86 5.21 16.95; F158 1.72 5.18 16.60; F160 0.37 7.19 15.96; Cl162 -0.02 1.90 16.46; Cl163 2.02 2.82 14.70", "the path's end": "Si85 0.39 5.80 16.12; Si88 4.04 4.05 13.09; Si91 1.17 5.14 13.00; N94 2.31 3.89 13.38; N148 0.05 5.21 14.41; F157 0.11 7.36 16.34; F158 0.80 4.82 17.30; F160 1.97 6.08 15.72; Cl162 -1.76 5.35 16.54; Cl163 2.07 2.90 14.79"}, "notes_on_the_results": {"doubts": ["By intermediate 1, N148–H151 parted too. The equation doesn't show that, and the energies include it.", "At the path's end what is to leave is still bonded to an overfull atom (Si85–N148). No sound way on from there was found, so a higher saddle may follow."]}, "run_times": ["search for the lowest product with the learned potential PET-MAD and D3(BJ), 4 runs (159 to 163 atoms): 529 to 945 s each on 16 vCPUs (AMD EPYC).", "relaxations with the learned potential PET-MAD and D3(BJ) (161 atoms): 590 s on 8 vCPUs (Intel Xeon).", "search for the step's paths with the learned potential PET-MAD and D3(BJ) (163 atoms): 31,885 s on 16 vCPUs (AMD EPYC).", "starts for a second search with the learned potential PET-MAD and D3(BJ) (163 atoms): 750 s on 8 vCPUs (AMD EPYC).", "searches for saddles and their ends with a learned potential, and not DFT (163 atoms): 182 s on one shared H100.", "single points on a second search's paths with the learned potential PET-MAD and D3(BJ) (163 atoms): 249 s on 4 vCPUs (AMD EPYC).", "first guesses at the step's saddles with the learned potential PET-MAD and D3(BJ) (163 atoms): 589 s on 16 vCPUs (AMD EPYC).", "relaxations with a learned potential, and not DFT (158 atoms): 15 s on one shared H100.", "checks of the proposed structures with the learned potential PET-MAD and D3(BJ) (163 atoms): 50 s on 8 vCPUs (AMD EPYC).", "single points of a molecule or a capped cluster in HSE06-D3(BJ), ωB97M-V, r²SCAN+rVV10, in a triple-zeta basis, in PySCF, 6 runs (25 to 27 atoms): 198 to 335 s each on 16 vCPUs (AMD EPYC, Intel Xeon).", "single points of a molecule or a capped cluster in HSE06-D3(BJ), ωB97M-V, r²SCAN+rVV10, in a triple-zeta basis, in PySCF, 3 runs (2 to 22 atoms): 11 to 242 s each on 8 vCPUs (Intel Xeon)."]}